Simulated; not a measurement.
{"formula": "ZnSnSb2", "space_group": "I-42d", "property": "point defect", "of": {"defect": "Sn on Zn's site"}, "method": {"name": "DD-RSH-CAM supercell at one k-point, with the atoms held where r²SCAN+rVV10 left them after a search in PBEsol, and corrected for its size", "program": "VASP 6.6.1, with our DFT code for the band gap and the permittivities, and pydefect 0.10.1 for the correction", "known_error": "This sort of defect wasn't checked systematically, but donors' levels deeper than 0.1 eV were 0.4 eV from measured ones on average, and anion vacancies' 0.2 eV."}, "notes": ["Those differ slightly, which adds to the error of any difference between the runs, and can by itself fail a check.", "Charges from +2 to 0 were calculated, in a supercell of 48 atoms whose images lie 11.8 Å apart. There, at one mean-value k-point, away from Γ, VASP relaxed seven defect structures with PBEsol, and then, with r²SCAN+rVV10, the best at each charge that the defect held. A relaxation stops, often at its first step in the second functional, once it is predicted to gain under 4 meV more in the first or 8 meV in the second, and that gain is counted. One that runs out of steps may have up to 50 meV left. The size correction (after Kumagai and Oba) uses a static permittivity of 15.2 to 15.4 by axis, from our DFT code's perturbation theory with r²SCAN. That functional gives this crystal a direct gap of only 0.26 eV, so the permittivity is a rough one, from a coarse k-mesh that avoids the points of high symmetry.", "Only the nearest neighbours are listed, so longer bonds may be left out.", "The remaining notes are on the crystal's structure and ground state.", "With spin–orbit coupling a gap in r²SCAN+rVV10 is usually too narrow, so it needn't be nearer the real one than the gap without."], "caution": "Some of these results are doubtful; see the notes after them.", "values": {"host_band_gap_eV": 0.65, "stable_charges": [2, 1, 0], "further_charges_may_be_stable": true, "transition_levels": [{"charges": "+2/+1", "above_valence_band_eV": null, "below_conduction_band_eV": null}, {"charges": "+1/0", "above_valence_band_eV": null, "below_conduction_band_eV": null}]}, "structure": {"cell": {"a": 6.277, "c": 12.607}, "sites": [["Zn", "4a", 0, 0, 0], ["Sn", "4b", 0, 0, 0.5], ["Sb", "8d", 0.2234, 0.25, 0.125]], "relaxed_in": "r²SCAN+rVV10", "starting_structure": "a calculated one from the Materials Project"}, "ground_state": {"method": "r²SCAN+rVV10", "program": "our DFT code", "energy_above_hull_meV_per_atom": 0, "magnetic_order": "none"}, "notes_on_the_results": {"notes": ["VASP then ran DD-RSH-CAM on three of the defect's structures and on the perfect cell, with the atoms held. Those are the states that were stable in r²SCAN or might become so, and the hybrid hasn't tested any other charge. The valence-band top is the perfect cell's highest level, moved by r²SCAN's step from its k-point to the true top, and the gap of 0.6 eV is DD-RSH-CAM's by our DFT code. Spin–orbit coupling is left out, and may narrow that gap by up to a few tenths of an eV. DD-RSH-CAM's share of exact exchange falls from 100% at short range to 6% at long range, which is the inverse of the crystal's electronic permittivity, and is half way between at 0.4 Å.", "A carrier is widely spread in the hybrid. In so small a cell its exchange with itself and the size correction then make its level too deep, so that isn't settled.", "As the Fermi level rises through the gap, the defect's charge goes from +2 to +1, then 0. (+2/+1) isn't settled, and came out 0.52 eV above the valence-band top and 0.13 eV below the conduction-band bottom. (+1/0) isn't settled: at a charge of 0, a further electron may well be held like the one before it, but this method can't show by how much. It isn't known whether the defect can turn negative.", "Counting from the valence-band top, the study from r²SCAN+rVV10's energies, in HSE06's gap of 0.6 eV, has (+2/+1) at 0.53 eV; (+1/0) not settled. That puts (+2/+1) 0.04 eV below HSE06's conduction-band bottom.", "At a charge of +2, it has 4 Sb at 2.84 Å, where Zn had 4 Sb at 2.63 Å. At a charge of +1, with one unpaired electron and 34% of the atoms' spin on one Sn and four Sb, it has 4 Sb at 2.85 Å, where Zn had 4 Sb at 2.63 Å.", "At a charge of +1 a carrier has a wide orbital, which in so small a cell gains up to 0.10 eV too much by exchange with itself, so it may be bound that much less.", "These further numbers aren't settled. By DD-RSH-CAM's own states, at +2, +1 and 0, (+1/0) lies 0.07 eV inside the conduction band. The energy of so spread an electron depends on the cell. At its one k-point, the perfect crystal's lowest empty level lies 0.45 eV above the conduction-band bottom, and the electron gains up to 0.10 eV by exchange with itself.", "The remaining notes are on the crystal's structure and ground state.", "In r²SCAN+rVV10, a gap as narrow as this crystal's is often half the real one, or less."]}, "run_times": {"this_property": ["Our DFT code, r²SCAN DFPT permittivity and Born charges with their ground state (8 atoms, 147 k-points, 10×10×10 k-mesh for the density and further k-points of its own for the field's response): 1.7 min on 16 vCPUs (AMD EPYC).", "Our DFT code, RPA@r²SCAN dielectric matrix at one q-point with its ground state (8 atoms, 4 k-points, 1,036 empty bands, 150 eV screening cutoff): 26 s on 16 vCPUs (AMD EPYC).", "Our DFT code, DD-RSH-CAM single point (8 atoms, 75 k-points): 55 s on 16 vCPUs (AMD EPYC).", "Our DFT code, DD-RSH-CAM's screened stand-in single point with band energies, 2 runs (8 atoms, 75 k-points, bands at 3 k-points): 88 to 90 s each on 16 vCPUs (AMD EPYC).", "Our DFT code, r²SCAN single point, 2 runs (8 atoms): 7 s (36 k-points) and 10 s (147 k-points) on 4 vCPUs (AMD EPYC).", "Our DFT code, r²SCAN single point with band energies, 5 runs (8 atoms): from 10 s (75 k-points, bands at 4 k-points) to 23 s (5×5×5 k-mesh, bands at 61 k-points) on 4 vCPUs (AMD EPYC), summing to 68 s.", "Our DFT code, HSE06 single point with band energies, 2 runs (8 atoms, 75 k-points, bands at 3 k-points): 73 s to 1.9 min each on 16 vCPUs (AMD EPYC).", "Our DFT code, r²SCAN DFPT permittivity and Born charges with their ground state (8 atoms, 32 k-points): 4.1 min on 4 vCPUs (AMD EPYC).", "Our DFT code, r²SCAN DFPT Γ-point phonons with their ground state (8 atoms, 32 k-points): 21 min on 4 vCPUs (AMD EPYC).", "pydefect, finite-size charge corrections, 7 runs: 2 s each on 4 vCPUs, summing to 14 s.", "Its runs, timed or not, include those on the perfect crystal, and the semilocal search for the defect's structures."]}}